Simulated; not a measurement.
{"formula": "Ni2Rh9Ir", "space_group": "P4/mmm", "property": "orbital make-up of the electronic states", "method": {"name": "r²SCAN, with Löwdin's projections of the states", "program": "our DFT code", "known_error": "In our tests on 61 crystals, our DFT code and VASP agreed within 0.05 eV on a centre and 1 point on a share nine times in ten, but another choice of orbitals often changes a share by 10 to 60% of itself, and typically moves a centre by 0.1 eV, or by 0.3 for an early metal's d and 0.7 for a metal's p."}, "notes": ["Our DFT code projects the states on free atoms' orbitals, made orthogonal by Löwdin's method, and our own script averages over energy, so counts and shares are approximate.", "A shell's centre is the mean energy of the middle 80% of its filled states, over all its element's atoms, and its marks are the means around their 10% and 90% points. Its count includes its share of the bonds, so a formally empty shell has one too.", "Energies are from the Fermi level, and states are counted down to −12 eV. A shell may have gaps between its marks, so its centre is a mean and needn't be a level. Weight in a distant band can pull a mark far out, and the centre too.", "Densities of states are of both spins, and are converged to about 5%, except beside narrow peaks and in dips. Those at the Fermi level are averaged over about 0.1 eV, so beside a steep edge they take in its tail.", "The rest of the states lies in shells that aren't named, such as most elements' outer s, or in no orbital, as between the atoms. Most metals' empty p shells aren't projected on, so their neighbours' counts and shares take in part of that weight.", "These states are calculated without spin–orbit coupling, which would split Ir 5d.", "The remaining notes are on the crystal's structure and ground state.", "r²SCAN can give a metal moments that are too large, or that the real one lacks, and can choose the wrong order."], "caution": "The crystal's structure or ground state is in some doubt; see the notes after the results.", "values": {"filled_shells": {"Ni 3d": {"electrons_per_atom": 8.7, "centre_eV": -2.18, "lower_mark_eV": -4.3, "upper_mark_eV": -0.7}, "Rh 4d": {"electrons_per_atom": 8.2, "centre_eV": -3.11, "lower_mark_eV": -5.6, "upper_mark_eV": -0.7}, "Ir 5d": {"electrons_per_atom": 7.8, "centre_eV": -3.77, "lower_mark_eV": -6.1, "upper_mark_eV": -0.8}}, "states_at_the_fermi_level_per_eV_per_atom": 1.01, "mean_states_per_eV_per_atom_in_ranges_from_the_fermi_level": {"−1.5 to 0 eV": 1.39, "−0.3 to 0 eV": 1.06, "0 to 0.3 eV": 1.1, "0 to 1.5 eV": 0.98}, "shares_at_the_fermi_level_percent": {"Rh 4d": 72, "Ni 3d": 13, "Ir 5d": 9, "the rest": 6}, "states_at_the_fermi_level_per_eV_per_atom_of_its_element": {"Ni 3d": 0.8, "Rh 4d": 0.97, "Ir 5d": 1.05}}, "structure": {"cell": {"a": 3.77, "c": 11.278}, "sites": [["Ni", "2g", 0, 0, 0.3374], ["Rh", "1c", 0.5, 0.5, 0], ["Rh", "2e", 0, 0.5, 0.5], ["Rh", "2h", 0.5, 0.5, 0.3341], ["Rh", "4i", 0, 0.5, 0.1691], ["Ir", "1a", 0, 0, 0]], "relaxed_in": "r²SCAN", "starting_structure": "a calculated one from the Alexandria database"}, "ground_state": {"method": "r²SCAN", "program": "our DFT code", "energy_above_hull_meV_per_atom": 21, "magnetic_order": "antiferromagnetic", "kind_of_order_is_decided_in_this_method": false}, "notes_on_the_results": {"notes": ["Within 1.5 eV of the Fermi level the density of states, per eV and atom and averaged over about 0.1 eV, is highest (1.63) at +0.50 eV. Within 1.5 eV of the Fermi level it is lowest (0.24) at the upper end of that range.", "The remaining notes are on the crystal's structure and ground state.", "The magnetic order is undecided, since the lowest states are too close to rank with confidence."]}, "run_times": {"this_property": ["Our DFT code, r²SCAN single point with density of states (24 atoms, 300 k-points, 867-point k-mesh for the density of states, spin-polarised): 2.0 min on 16 vCPUs (Intel Xeon)."]}}